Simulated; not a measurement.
{"material": "amorphous Ga₃₆In₃₃Sn₃₁ oxide", "nominal_atomic_percent": {"Ga": 13.56, "In": 12.43, "O": 62.34, "Sn": 11.68}, "how_its_cells_were_made": "The learned potential PET-MAD-S 1.6 cooled 6 melts of about 100 atoms (starting temperature 3600 to 3900 K) at 80 to 86 K/ps, with its pressure corrected to DFT's, to 45% of their starting temperature, and then to 300 K in a few ps. VASP, in r²SCAN+rVV10 without spin, then relaxed each glass's atoms and volume at 0 K. Springs kept the hot anions from pairing. So fast a quench leaves more disorder than a real glass has, and the composition may really crystallise or unmix.", "cell": "Number 2 of 6. One cell's values scatter about the glass's.", "atoms_in_the_cell": {"Ga": 13, "In": 13, "O": 63, "Sn": 12}, "structure": {"method": "A learned potential's quench, last relaxed in r²SCAN+rVV10 by our DFT code.", "cubic_cell_side_angstrom": 10.824, "positions_angstrom": {"Ga": [[9.77, 1.59, 3.33], [2.75, 6.56, 0.97], [8.7, 1.63, 10.64], [1.57, 2.77, 5.64], [6.81, 8.87, 0.29], [0.35, 7.54, 10.05], [4.9, 4.97, 9.38], [1.41, 2.36, 1.63], [5.82, 5.35, 4.02], [8.16, 6.53, 8.78], [9.87, 4.87, 6.34], [2.78, 4.45, 3.39], [9.9, 8.63, 1.85]], "In": [[1.48, 10.6, 4.02], [4.53, 0.8, 4.22], [6.26, 9.05, 6.69], [7.37, 2.51, 5.02], [10.12, 1.4, 7.14], [3.01, 0.06, 7.25], [3.92, 9.91, 1.37], [4.8, 3.8, 6.41], [7.7, 3.44, 8.46], [0.89, 7.12, 4.0], [2.64, 2.45, 9.24], [7.21, 0.37, 2.21], [3.69, 8.11, 9.4]], "O": [[10.44, 8.2, 5.47], [7.49, 8.92, 4.93], [10.62, 8.85, 8.64], [3.03, 3.16, 2.05], [5.61, 9.84, 2.76], [2.7, 3.47, 6.99], [1.15, 1.04, 8.15], [2.54, 1.18, 5.42], [8.08, 8.99, 2.04], [2.46, 6.1, 2.72], [6.79, 10.43, 8.23], [5.6, 4.57, 1.94], [6.79, 5.61, 9.87], [2.19, 6.71, 5.87], [2.81, 8.37, 0.68], [8.25, 2.23, 6.89], [4.22, 1.23, 8.44], [9.01, 3.23, 3.77], [7.33, 6.18, 3.14], [8.22, 0.64, 4.08], [8.15, 8.18, 10.1], [0.22, 3.85, 1.54], [2.53, 9.92, 9.23], [5.16, 9.38, 10.29], [1.99, 9.35, 6.37], [4.47, 8.21, 7.38], [3.12, 0.34, 2.79], [4.14, 3.53, 10.36], [7.85, 7.92, 7.58], [10.17, 5.6, 4.66], [9.47, 3.14, 9.76], [0.07, 9.08, 0.33], [8.48, 5.14, 7.53], [4.21, 4.53, 4.48], [1.5, 1.47, 10.81], [6.98, 2.16, 10.05], [6.67, 4.45, 5.36], [1.06, 6.19, 0.28], [8.74, 4.93, 1.1], [9.18, 10.33, 6.91], [6.04, 7.52, 1.33], [0.22, 5.97, 7.26], [4.08, 6.28, 10.49], [10.44, 9.63, 3.29], [1.38, 4.16, 9.29], [0.01, 3.28, 6.54], [5.47, 1.91, 5.64], [1.82, 7.24, 8.71], [10.31, 6.9, 2.43], [8.91, 1.44, 1.59], [7.22, 10.68, 0.16], [9.8, 6.27, 9.68], [0.6, 1.23, 2.72], [4.58, 0.97, 0.47], [4.61, 9.98, 5.57], [9.6, 0.35, 9.53], [5.73, 3.76, 8.21], [5.87, 1.92, 2.79], [1.33, 3.72, 4.14], [5.19, 7.22, 4.45], [10.6, 0.7, 5.11], [4.01, 5.57, 7.84], [2.38, 8.65, 3.86]], "Sn": [[6.93, 5.74, 1.07], [4.83, 2.79, 1.28], [9.31, 9.85, 4.98], [0.77, 10.63, 9.82], [9.71, 4.91, 2.87], [2.06, 5.32, 7.74], [6.63, 8.14, 3.29], [10.62, 4.63, 10.52], [3.58, 8.17, 5.46], [5.71, 0.55, 9.66], [8.61, 9.53, 8.65], [0.74, 7.96, 7.06]]}}, "density": {"method": "The volume that VASP's r²SCAN+rVV10 gave after the learned potential's quench.", "known_error": "It was 4% from the measured density (root mean square) in 45 oxide glasses and dense films.", "g_per_cm3": 6.33}, "thermal_conductivity": {"method": "Calculated by the harmonic theory of Allen and Feldman, in r²SCAN+rVV10 without spin, by our plane-wave PAW DFT code. That relaxed the cell's atoms again at its volume, to 0.003 eV/Å, and found its force constants by perturbation theory, at 500 eV and Γ. They were interpolated to 4×4×4 wavevectors, with the long-ranged forces of the Born charges. A mode's diffusivity sums its couplings to the others by the heat flux, and we gave that sum's delta function a Gaussian's standard deviation of 1 meV, which is four spacings of the lower half of the modes. The modes have Bose–Einstein statistics, and the structure is frozen at every temperature. Anharmonicity, the long free paths of sound waves, any electrons' heat and a film's interfaces are left out.", "known_error": "It usually reads low, and it failed its check on films. For about 55 bulk oxide glasses at room temperature, it gave a median 0.8 of the measured value, and 0.65 to 1.1 for eight in ten. About a quarter of those were measured as diffusivities, which we multiplied by our own heat capacities. For 19 oxide and nitride films the median was 0.8 too, but that range was 0.5 to 1.6, and it predicted the changes between one laboratory's films no better than assuming none. In–Zn and In–Ga–Zn oxides read 0.45 to 0.75, and no oxide of Hf or Zr could be checked. Other temperatures are nearly unchecked, and the cold values can be much lower still, as Si₃N₄'s was at 100 K.", "at_300_k_w_per_m_k": 0.801, "along_x_y_and_z_at_300_k_w_per_m_k": [0.78, 0.826, 0.797], "by_temperature_w_per_m_k": {"100 K": 0.446, "150 K": 0.589, "200 K": 0.686, "250 K": 0.754, "300 K": 0.801, "400 K": 0.859, "500 K": 0.891, "600 K": 0.91}}, "dielectric_response": {"method": "Perturbation theory in r²SCAN+rVV10 by our DFT code, on a shifted 2×2×2 mesh, with the ions' part from the harmonic modes at Γ. One soft mode can dominate that part in a cell.", "known_error": "These weren't themselves checked against measurements. In 356 oxide cells both constants were a median 2% above those of a method in VASP, whose static constant erred by about 25% against measured oxides. That one was 1.6 to 1.8 times too high for five of nine films with much La or Zr, and only 0.4 to 0.6 of the four highest measured constants, those of Nb₂O₅, SrTa₂O₆, LaLuO₃ and a bismuth borate.", "electronic_dielectric_constant": 4.15, "static_dielectric_constant": 14.9, "mean_born_charges_e": {"Ga": 3.03, "In": 3.29, "O": -2.07, "Sn": 4.03}}, "run_times": ["r²SCAN+rVV10 relaxation, perturbation theory with a field and Allen–Feldman sums in our DFT code (101 atoms): 716 s on 16 vCPUs (AMD EPYC)."]}